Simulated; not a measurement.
{"formula": "BaBr2", "space_group": "Pnma", "property": "the band gap in LAK, TASK, mTASK or HLE17, semilocal stand-ins for a hybrid", "method": {"name": "a meta-GGA made for gaps, starting from the crystal as relaxed in r²SCAN+rVV10", "program": "VASP 6.6.1", "settings": {"functional": "LAK"}, "run_in": "LAK", "in_general": "Each meta-GGA is self-consistent on the ground state's structure and magnetic order, without spin–orbit coupling. In our tests against measured gaps, mean errors for s–p semiconductors and wide-gap insulators were: TASK +0.1 and −0.5 eV, mTASK +0.4 and +0.5, LAK −0.2 and −2.4, HLE17 −0.3 and −1.7, and r²SCAN −0.6 and −2.5. All were low for oxides with empty d shells, and TASK averaged −0.7 in oxides and fluorides. VASP gives the levels, and our own scripts find the band edges. Any check in GPAW calls Libxc through a wrapper of our own for LAK and HLE17, and makes some of its PAW files afresh."}, "structure": {"cell": {"a": 8.232, "b": 4.932, "c": 9.921}, "sites": [["Ba", "4c", 0.2487, 0.25, 0.1199], ["Br", "4c", 0.0292, 0.25, 0.8294], ["Br", "4c", 0.1438, 0.25, 0.4312]], "relaxed_in": "r²SCAN+rVV10", "starting_structure": "a measured one from the Crystallography Open Database"}, "values": {"band_gap_in_LAK_in_eV": 4.82, "excess_of_the_least_direct_gap_over_the_band_gap_in_LAK_in_eV": 0}, "notes_on_the_results": {"notes": ["Band gap in LAK, by VASP, on the structure that r²SCAN+rVV10 gave: 4.82 eV, direct, at Γ.", "Band gap in r²SCAN+rVV10 itself, by our DFT code in the ground state: 4.66 eV, direct, at Γ."]}, "run_times": {"this_calculation": ["VASP, LAK ground state and band-edge search (12 atoms, 24 k-points): 5.3 min on 16 vCPUs (Intel Xeon)."]}}